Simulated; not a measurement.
{"formula": "Ti2I3Br", "space_group": "Pmn2_1", "property": "orbital make-up of the electronic states", "method": {"name": "r²SCAN+U+rVV10 (U = 1.4 eV on Ti), with Löwdin's projections of the states", "program": "our DFT code", "known_error": "In our tests on eleven compounds of Cr to Ni, VASP's U, which acts on other orbitals than our DFT code's, gave the d states 1 to 9 points more of the valence edge, in one made the lowest empty state another band's, and moved the d states' centre up by up to 0.4 eV and the anion's p down by up to 0.6 in the five where those were compared, while another choice of orbitals often changes a share by 10 to 60% of itself."}, "notes": ["Our DFT code projects the states on free atoms' orbitals, made orthogonal by Löwdin's method, and our own script averages over energy, so counts and shares are approximate.", "A shell's centre is the mean energy of the middle 80% of its filled states, over all its element's atoms, and its marks are the means around their 10% and 90% points. Its count includes its share of the bonds, so a formally empty shell has one too.", "Energies are from the valence-band top, and states are counted down to −17 eV. A shell may have gaps between its marks, so its centre is a mean and needn't be a level. Weight in a distant band can pull a mark far out, and the centre too.", "The U lowers the filled states of the shell that it acts on and raises the empty ones, so these figures depend on its size.", "The shares of the highest filled and the lowest empty state are means over any states that are degenerate with them. Those within 0.3 eV can differ, since a flatter band nearby can outweigh that state.", "The rest of the states lies in shells that aren't named, such as most elements' outer s, or in no orbital, as between the atoms. Most metals' empty p shells aren't projected on, so their neighbours' counts and shares take in part of that weight.", "These states are calculated without spin–orbit coupling, which would split Br 4p and I 5p.", "The remaining notes are on the crystal's structure and ground state.", "In our tests on five chlorides and bromides, the gap in r²SCAN with a U was up to 1.5 eV too narrow.", "r²SCAN+U+rVV10 can choose the wrong magnetic order, or give one to a crystal that really has none."], "caution": "The crystal's structure or ground state is in some doubt; see the notes after the results.", "structure": {"cell": {"a": 4.127, "b": 7.118, "c": 13.483}, "sites": [["Ti", "2a", 0, -0.0889, -0.0031], ["Ti", "2a", 0, 0.5788, 0.5], ["I", "2a", 0, 0.251, 0.3705], ["I", "2a", 0, 0.2517, 0.874], ["I", "2a", 0, 0.9204, 0.6216], ["Br", "2a", 0, 0.583, 0.1046]], "relaxed_in": "r²SCAN+U+rVV10 (U = 1.4 eV on Ti)", "starting_structure": "a calculated one, made by putting other elements into a structure from the Materials Project or the Crystallography Open Database and relaxing it with the learned potential PET-OMat"}, "values": {"filled_shells": {"Ti 3d": {"electrons_per_atom": 2.7, "centre_eV": -1.06, "lower_mark_eV": -4.0, "upper_mark_eV": -0.1}, "I 5p": {"electrons_per_atom": 5.4, "centre_eV": -2.95, "lower_mark_eV": -4.4, "upper_mark_eV": -1.9}, "Br 4p": {"electrons_per_atom": 5.5, "centre_eV": -3.78, "lower_mark_eV": -4.7, "upper_mark_eV": -2.6}}, "shares_within_0.3_eV_of_the_valence_band_top_percent": {"Ti 3d": 85, "I 5p": 11, "Br 4p": 2, "the rest": 1}, "shares_within_0.3_eV_of_the_conduction_band_bottom_percent": {"Ti 3d": 93, "I 5p": 3, "Br 4p": 1, "the rest": 4}, "shares_of_the_highest_filled_state_percent": {"Ti 3d": 79, "I 5p": 18, "Br 4p": 2, "the rest": 1}, "shares_of_the_lowest_empty_state_percent": {"Ti 3d": 91, "I 5p": 3, "the rest": 6}}, "ground_state": {"method": "r²SCAN+U+rVV10", "program": "our DFT code", "energy_above_hull_meV_per_atom": 10, "magnetic_order": "antiferromagnetic"}, "notes_on_the_results": {"notes": ["The remaining notes are on the crystal's structure and ground state.", "The crystal's relaxation moved far from the starting structure.", "The electrons with a U may settle in several states, and this is the lowest that a search found in this cell."]}, "run_times": {"this_property": ["Our DFT code, r²SCAN+U+rVV10 single point with density of states (12 atoms, 72 k-points, 560-point k-mesh for the density of states, spin-polarised): 5.2 min on 16 vCPUs (Intel Xeon)."]}}